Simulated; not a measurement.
{"formula": "Ba4SnSbO", "space_group": "Cmcm", "property": "orbital make-up of the electronic states", "method": {"name": "r²SCAN+rVV10, with Löwdin's projections of the states", "program": "our DFT code", "known_error": "In our tests on 61 crystals, our DFT code and VASP agreed within 0.05 eV on a centre and 1 point on a share nine times in ten, but another choice of orbitals often changes a share by 10 to 60% of itself, and typically moves a centre by 0.1 eV, or by 0.3 for an early metal's d and 0.7 for a metal's p."}, "notes": ["Our DFT code projects the states on free atoms' orbitals, made orthogonal by Löwdin's method, and our own script averages over energy, so counts and shares are approximate.", "A shell's centre is the mean energy of the middle 80% of its filled states, over all its element's atoms, and its marks are the means around their 10% and 90% points. Its count includes its share of the bonds, so a formally empty shell has one too.", "What a shell has below the lowest energy that is counted, as in the 2s bands of N, O and F, is left out, so its count can be short.", "Energies are from the Fermi level, and states are counted down to −12 eV, or −17 for Ba 5p, Sn 5s and Sb 5s. A shell may have gaps between its marks, so its centre is a mean and needn't be a level. Weight in a distant band can pull a mark far out, and the centre too.", "Densities of states are of both spins, and are converged to about 5%, except beside narrow peaks and in dips. Those at the Fermi level are averaged over about 0.1 eV, so beside a steep edge they take in its tail.", "The rest of the states lies in shells that aren't named, such as most elements' outer s, or in no orbital, as between the atoms. Most metals' empty p shells aren't projected on, so their neighbours' counts and shares take in part of that weight.", "The empty d shell of Ba is projected on for the shares, and not for the counts.", "The d shell of Ba is wide enough to take in part of the neighbours' states, so its weight at the Fermi level can be too high.", "These states are calculated without spin–orbit coupling, which would split Ba 5p, Sb 5p and Sn 5p."], "caution": "The crystal's structure or ground state is in some doubt; see the notes after the results.", "values": {"filled_shells": {"Ba 5p": {"electrons_per_atom": 5.9, "centre_eV": -13.5, "lower_mark_eV": -14.0, "upper_mark_eV": -12.8}, "Sn 5s": {"electrons_per_atom": 1.7, "centre_eV": -6.19, "lower_mark_eV": -6.6, "upper_mark_eV": -5.8}, "Sn 5p": {"electrons_per_atom": 3.9, "centre_eV": -0.61, "lower_mark_eV": -1.4, "upper_mark_eV": -0.2}, "Sb 5s": {"electrons_per_atom": 1.8, "centre_eV": -7.99, "lower_mark_eV": -8.2, "upper_mark_eV": -7.9}, "Sb 5p": {"electrons_per_atom": 4.8, "centre_eV": -1.19, "lower_mark_eV": -1.8, "upper_mark_eV": -0.6}, "O 2p": {"electrons_per_atom": 5.3, "centre_eV": -2.9, "lower_mark_eV": -3.4, "upper_mark_eV": -2.1}}, "states_at_the_fermi_level_per_eV_per_atom": 0.43, "mean_states_per_eV_per_atom_in_ranges_from_the_fermi_level": {"−1.5 to 0 eV": 0.84, "−0.3 to 0 eV": 0.55, "0 to 0.3 eV": 0.31, "0 to 1.5 eV": 0.15}, "shares_at_the_fermi_level_percent": {"Sn 5p": 59, "Ba 5d": 28, "Sb 5p": 6, "the rest": 7}, "states_at_the_fermi_level_per_eV_per_atom_of_its_element": {"Ba 5d": 0.21, "Sn 5s": 0.014, "Sn 5p": 1.8, "Sb 5s": 0.002, "Sb 5p": 0.17, "O 2p": 0.014}}, "structure": {"cell": {"a": 7.463, "b": 18.299, "c": 7.451}, "sites": [["Ba", "4c", 0, 0.0747, 0.25], ["Ba", "4c", 0, 0.4145, 0.25], ["Ba", "8d", 0.25, 0.25, 0], ["Sn", "4c", 0, 0.6129, 0.25], ["Sb", "4c", 0, 0.8859, 0.25], ["O", "4c", 0, 0.262, 0.25]], "relaxed_in": "r²SCAN+rVV10", "starting_structure": "a calculated one from the Alexandria database"}, "ground_state": {"method": "r²SCAN+rVV10", "program": "our DFT code", "energy_above_hull_meV_per_atom": 82, "magnetic_order": "ferromagnetic", "kind_of_order_is_decided_in_this_method": false}, "notes_on_the_results": {"notes": ["Within 1.5 eV of the Fermi level the density of states, per eV and atom and averaged over about 0.1 eV, is highest (1.17) at −0.70 eV. It stays above half of that from −1.83 to −0.18 eV, which reaches beyond those 1.5 eV. Within 1.5 eV of the Fermi level it is lowest (0.004) at +0.80 eV.", "The remaining notes are on the crystal's structure and ground state.", "The magnetic order is undecided, since the lowest states are too close to rank with confidence. DFT often gives a metal weak moments that the real one lacks, so this one's may not be real.", "The moments vanish in a run with spin–orbit coupling, so the magnetic order that is given may exist only without it."]}, "run_times": {"this_property": ["Our DFT code, r²SCAN+rVV10 single point with density of states, 2 runs (14 atoms, 5×5×5 k-mesh, 900-point k-mesh for the density of states, spin-polarised): 5.8 min each on 16 vCPUs (Intel Xeon).", "Of these, the runs added for the analysis of the shells (methods run: r²SCAN+rVV10) used 92 vCPU-minutes.", "Of these, the runs added for the analysis of the Fermi level (methods run: r²SCAN+rVV10) used 93 vCPU-minutes.", "A calculation may also rest on runs that weren't added for it."]}}